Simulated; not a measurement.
{"formula": "Pd6Ag5Bi", "space_group": "Immm", "property": "plasma frequency and Fermi velocity", "method": {"name": "r²SCAN", "program": "The DFT code and BoltzTraP2 26.3.1", "known_error": "In our tests on 28 metals, its plasma frequencies missed the measured ones by 13% in the median and were mostly too high, most of all in the magnets Fe and FeSn, at 1.7 and 2.6 times the measured."}, "notes": ["BoltzTraP2 interpolated the bands from 485 irreducible k-points. The sums over the Fermi surface are at 300 K, without spin–orbit coupling. The plasma frequency is Drude's, unscreened. All electrons are taken to have one mean free path λ, which isn't calculated. Correlations that make electrons heavier are left out."], "values": {"plasma_frequency_eV": 4.78, "rms_fermi_velocity_1e5_m_per_s": 7.26, "resistivity_times_mean_free_path_1e-16_ohm_m2": 16.5, "lowest_plasma_frequency_eV": 4.25, "highest_plasma_frequency_eV": 5.59, "resistivity_times_mean_free_path_along_best_axis_1e-16_ohm_m2": 12.6, "resistivity_times_mean_free_path_along_worst_axis_1e-16_ohm_m2": 19.7}, "structure": {"cell": {"a": 4.253, "b": 7.427, "c": 12.654}, "sites": [["Pd", "4g", 0, 0.2576, 0], ["Pd", "8l", 0, 0.2438, 0.3351], ["Ag", "2b", 0, 0.5, 0.5], ["Ag", "4i", 0, 0, 0.1627], ["Ag", "4j", 0.5, 0, 0.3191], ["Bi", "2c", 0.5, 0.5, 0]], "relaxed_in": "r²SCAN", "starting_structure": "a calculated one from the Alexandria database"}, "ground_state": {"method": "r²SCAN", "program": "dft", "energy_above_hull_meV_per_atom": 7, "magnetic_order": "none"}, "notes_on_the_results": {"notes": ["The plasma frequency is 5.59 eV along b, 4.37 along a and 4.25 along c, with a root mean square of 4.78. On their own k-mesh, these sums have 0.28 states per eV and atom at the Fermi level.", "The resistivity times λ is 12.6 × 10⁻¹⁶ Ω m² along b, 19.1 along a and 19.7 along c, with a harmonic mean of 16.5."]}, "run_times": {"this_property": ["r²SCAN single point with band energies, 5 runs (12 atoms, 240 k-points): from 10 s (bands at 77 k-points) to 36 s (bands at 320 k-points) on 16 vCPUs (AMD EPYC), summing to 2.0 min.", "BoltzTraP2, band interpolation and Boltzmann transport, 3 runs (12 atoms): from 8 s (5 bands, 77 irreducible k-points) to 10 s (6 bands, 485 irreducible k-points) on 4 vCPUs (AMD EPYC), summing to 28 s.", "Together these used 34 vCPU-minutes."]}}